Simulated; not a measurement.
{"formula": "Ca2VN3", "space_group": "C2/c", "property": "dielectric response", "method": {"name": "r²SCAN perturbation theory, at 0 K", "program": "dft", "known_error": "In our tests against measurements, in r²SCAN, electronic permittivities over 5, in transition metals' compounds, were typically 16% too high (12 crystals), and static ones under 20 in those compounds were 13% off (10, mostly measured at room temperature)."}, "notes": ["The indices and the reflectance, at normal incidence, hold well below the gap and above the vibrations, and the polarisability is by Clausius and Mossotti's relation. A single permittivity is a mean over directions, and the single index and the reflectance follow from the mean electronic permittivity. The principal indices are listed lowest first, and the birefringence is their spread.", "Tensors have x along a and y in the plane of a and b, and a Born tensor is that of the atom at its site's listed position, with a row for each direction of the field. An element's sites are numbered in the structure's order.", "The listed frequencies are harmonic, at Γ and transverse, with each degenerate set given once. Stability away from Γ wasn't calculated.", "The remaining notes are on the crystal's structure and ground state.", "The gap in r²SCAN is typically 20 to 30% too narrow, by our tests."], "caution": "Some of these results are doubtful; see the notes after them.", "structure": {"cell": {"a": 5.579, "b": 10.386, "c": 11.581, "beta": 92.18}, "sites": [["Ca", "8f", 0.2287, 0.1127, 0.4229], ["Ca", "8f", 0.2409, 0.2029, 0.8526], ["V", "8f", 0.2338, 0.4999, 0.8378], ["N", "4e", 0, 0.0061, 0.25], ["N", "4e", 0, 0.5879, 0.25], ["N", "8f", 0.1777, 0.3371, 0.371], ["N", "8f", 0.2163, 0.0924, 0.0381]], "relaxed_in": "r²SCAN", "starting_structure": "a measured one from the Crystallography Open Database"}, "values": {"static_permittivity": 16.6, "electronic_permittivity": 6.32, "ionic_permittivity": 10.2, "refractive_index": 2.51, "principal_refractive_indices": [2.42, 2.505, 2.611], "birefringence": 0.191, "reflectance_below_the_gap": 0.186, "electronic_polarisability_Å3_per_formula_unit": 12.8, "static_permittivity_tensor": [[20.5, 0, 0.1], [0, 14.3, 0], [0.1, 0, 14.9]], "electronic_permittivity_tensor": [[6.75, 0, -0.18], [0, 5.86, 0], [-0.18, 0, 6.34]], "born_charges_e": [{"site": "Ca1", "mean": 2.24, "tensor": [[2.05, 0.06, -0.14], [0, 2.22, -0.37], [0.15, -0.34, 2.46]]}, {"site": "Ca2", "mean": 2.58, "tensor": [[2.42, -0.07, 0.14], [-0.21, 2.88, 0.14], [-0.05, -0.27, 2.45]]}, {"site": "V", "mean": 3.75, "tensor": [[4.5, 0.49, -0.15], [-0.29, 3.11, -0.26], [-0.29, 0.35, 3.65]]}, {"site": "N1", "mean": -3.22, "tensor": [[-5.63, 0, 2.34], [0, -1.05, 0], [2.22, 0, -2.99]]}, {"site": "N2", "mean": -2.94, "tensor": [[-4.23, 0, -2.2], [0, -2.03, 0], [-1.36, 0, -2.55]]}, {"site": "N3", "mean": -2.72, "tensor": [[-2.02, -0.61, 0.12], [-0.35, -4.09, 0.64], [0.07, 0.83, -2.06]]}, {"site": "N4", "mean": -2.78, "tensor": [[-2.02, 0.06, -0.04], [0.3, -2.59, 1.11], [-0.32, 1.21, -3.73]]}], "infrared_active_frequencies_cm-1": [111, 117, 150, 175, 176, 192, 192, 205, 224, 226, 235, 250, 251, 267, 267, 286, 318, 321, 366, 370, 395, 413, 428, 430, 470, 495, 580, 692, 746, 779, 780, 893, 935], "permittivity_that_each_adds": [0.07, 0.06, 1.13, 0.83, 0.23, 1.74, 0.29, 0.03, 0.04, 0.1, 0.17, 0.54, 0.02, 0.46, 0.75, 0.44, 0.09, 0.31, 0.09, 0.01, 0.46, 0.02, 0.07, 0.03, 0.01, 0.01, 0.06, 0.69, 0.47, 0.42, 0.53, 0.0, 0.06], "other_optical_frequencies_cm-1": [80, 119, 127, 146, 173, 173, 189, 193, 203, 211, 217, 226, 236, 245, 248, 271, 278, 284, 287, 307, 330, 341, 372, 416, 425, 442, 449, 460, 501, 584, 692, 762, 765, 861, 872, 944], "highest_polar_longitudinal_frequency_cm-1": 965}, "ground_state": {"method": "r²SCAN", "program": "dft", "energy_above_hull_meV_per_atom": 0, "magnetic_order": "none"}, "notes_on_the_results": {"notes": ["The k-mesh may be coarse for the vibrations. It wasn't refined further, since a small error in their forces would change the static permittivity by under 4%.", "Of the 10.2 that the ions add to the mean permittivity, 1.74 comes from the vibration at 192 cm⁻¹ (kinetic energy 61% N and 32% Ca), 1.13 from that at 150 cm⁻¹ (62% Ca, 26% N and 12% V) and 0.83 from that at 175 cm⁻¹ (85% Ca). The polar vibrations' mean frequency, weighted by what each adds and taken over inverse squares, is 229 cm⁻¹.", "The lowest optical vibration's kinetic energy is 45% Ca, 31% V and 24% N, and the highest one's 96% N.", "The structure's symmetry forbids piezoelectricity."]}, "run_times": {"this_property": ["r²SCAN DFPT Γ-point phonons, permittivity and Born charges with their ground state (24 atoms, 50 k-points, further k-points of its own for the field's response): 75 s on 16 vCPUs (AMD EPYC)."]}}